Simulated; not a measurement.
{"title": "HCl breaking the Si–Si back bond of (*Si)₂(*SiCl)SiCl, on Si(100)-(2×1), with one Cl on each dimer atom (strained by -2%)", "sort": "cleavage of a back bond", "process": "chemical etching, by neutral molecules or atoms in a vacuum, with no ions, light or solvent", "equation": "(*Si)₂(*SiCl)SiCl + HCl(g) → (*Si)(*SiCl)SiCl₂ + *SiH", "notation": "A star marks an atom that is bound to the rest of the solid, a dot a dangling bond, and (g) one molecule or atom in the gas.", "surface": "Si(100)-(2×1), with one Cl on each dimer atom. The slab was compressed by 2% along both directions of its plane, and its held atoms kept their heights.", "molecules": ["HCl, hydrogen chloride"], "series": [{"series": "A molecule breaks one of a surface atom's bonds (the proton's relay: none; the surface: Si(100)-(2×1), with one Cl on each dimer atom; the site: 1; the bond: to *Si (a back bond); the atom's end groups: Cl; the atom's bonds to the solid: 3; the strain, in %: -2)", "what_changes": "the etchant", "here": "HCl"}, {"series": "A molecule breaks one of a surface atom's bonds (the etchant: HCl; the proton's relay: none; the surface: Si(100)-(2×1), with one Cl on each dimer atom; the site: 1; the atom's end groups: Cl; the atom's bonds to the solid: 3; the strain, in %: -2; the kind of bond: one to the solid)", "what_changes": "the bond", "here": "to *Si (a back bond)"}, {"series": "A molecule breaks one of a surface atom's bonds (the etchant: HCl; the proton's relay: none; the surface: Si(100)-(2×1), with one Cl on each dimer atom; the site: 1; the bond: to *Si (a back bond); the atom's end groups: Cl; the atom's bonds to the solid: 3)", "what_changes": "the strain, in %", "here": "-2"}, {"series": "A molecule breaks one of a surface atom's bonds (the etchant: HX; the proton's relay: none; the surface: Si(100)-(2×1), with one X on each dimer atom; the site: 1; the bond: to *Si (a back bond); the atom's end groups: X; the atom's bonds to the solid: 3; the strain, in %: -2)", "what_changes": "the halogen X", "here": "Cl"}], "method": {"slab": "The slab was cut from the bulk crystal, with 7 atomic layers and an H-capped back. The lowest 2 layers and their H are held. For this record DFT relaxed all but the 32 held atoms of the slab's 80 (Si₅₆H₁₆Cl₈), in a periodic cell of 10.65 by 10.65 Å at 90° (1.14 nm²) that is 27.5 Å high. The cell's sides and the held atoms' places were set beforehand, with our DFT code, another plane-wave PAW code.", "dft": "Plane-wave PAW DFT in VASP 6.6.1, with a cutoff of 500 eV, a 2×2 mesh of k-points shifted from Γ by 0.5 and 0.5 of a step, Gaussian smearing of 0.01 eV and a dipole correction. Each gas is one molecule in a box, at the same cutoff. The PAW datasets are VASP's Cl_h, H_GW and Si, whose projectors are applied in real space on slabs. Structures were converged on r²SCAN+rVV10's own forces, to 0.03 eV/Å unless a doubt says otherwise, by our optimiser, in which a learned potential only chooses the next point. Each energy is then a single point from a fresh start, with its total moment held at a whole number. Where a closed shell on a slab had orbitals that polarise easily, or a narrow gap, a start with opposed moments was tried too, and a triplet if that won, if the gap was narrow or, in r²SCAN+rVV10, if one atom had filled and empty levels close together. A molecule with a small gap was tried at other total moments. Other methods began from r²SCAN+rVV10's moments, and on a slab kept an open shell's total. The lowest state is given, and that search can miss a lower one. The values in HSE06-D3(BJ), rev-vdW-DF2 and RPBE are such single points on r²SCAN+rVV10's structures, and not those methods' own minima or saddles. RPBE has no dispersion term, so can put a state that dispersion binds, as it does a large adsorbed molecule, far too high. Short launches in RPBE start each run, seed its spins, and print the charges of r²SCAN+rVV10's orbitals, which they then hold still. Their energies and forces, of which VASP can warn, aren't used. HSE06's exact exchange is on VASP's coarser grid (PRECFOCK = Fast), which by an estimate puts about 1% of such cases off by 0.02 to 0.05 eV, or over 10% of a small value.", "search": "Paths were searched with the potential PET-MAD (PET-MAD-S 1.6, learned from r²SCAN without spin), with D3(BJ) added. From 2 choices of reacting atoms it relaxed 96 poses with the bonds half made, tried to climb from 5 of them to saddles, and drove the bonds from 10 other starts, and found 4 paths, repeats included. 5 of the lowest paths were then tried in DFT. Each saddle has a negative curvature in DFT, and was followed down on both sides. A lower path, or another reaction altogether, may exist. Any barrier between the gas and the path's start wasn't searched for in DFT. Beside those counts, a second search from 22 new starts, with another learned potential, offered DFT two further paths. The lowest product was also sought by a second search, from new starts. ", "zero_point_terms": "They are harmonic, from the vibrations of 10 atoms at and around the reacting bonds, with all the others held. DFT's are from central differences of 0.03 Å, which soften the turning of an X–H, so that a free H₂'s or HF's reads up to about 200i cm⁻¹. "}, "known_errors": ["Where 17 saddles from the same search were set against experiments, mostly for small molecules on silicon and metals, r²SCAN+rVV10's energy from the gas was off by 0.38 eV on average (70% of their mean size), and too low in 16. Against seven measured activation energies of eliminations from silanes, halodisilanes and germanes in the gas, r²SCAN+rVV10 with zero-point terms was off by 0.18 eV on average (8%), and missed our mark on the changes between like reactions (0.28 eV off, or about 100% of their mean size). On those molecules ωB97M-V (7%) and CCSD(T) (5%) met our marks. The highest step of one atom's removal didn't predict the measured activation energies of eight whole etches of Si and SiO₂, and missed our mark. Three of those, all by halogens or their atoms, had a stage for which no path to a stable product was found, and the other five were off by 0.8 eV on average (about 80%). These checks, and any counts of repeated searches, are from calculations in our DFT code, another code. The quickest 26 of 28 steps that were searched afresh in both codes had the same sort of outcome, though in one a search found only a part of the path. Their r²SCAN+rVV10 barriers and other energies differed by a mean 0.018 eV (under 2%), and by at most 0.05 eV but for two reaction energies (0.13 and 0.28 eV), whose searches probably found different products. The other 2 weren't compared.", "In a random 44 steps with a whole barrier, a harder search from another seed moved that by a mean 0.04 eV (3%), and lowered no highest saddle by over 0.05 eV, but in two it found only a barrier 0.3 or 0.5 eV (5 or 48%) higher. Of eight with a partial or stray path, it lowered one by 1.05 eV (75% of those barriers' mean). Of 11 with no barrier, it gave a saddle in one. ", "Energies are electronic ones, extrapolated to no smearing, with no zero-point, thermal or entropy terms and no spin–orbit coupling. They hold for this slab and coverage, and the slab's size wasn't varied for this case."], "doubts": ["Some of these results are doubtful; see the notes after them."], "reacting_bonds": {"mechanism_searched": "The reacting Si atom gains Cl, and the Si atom from which it parts gains H.", "site_and_mechanism": "directly", "bonds_to_form": ["Si49–Cl81", "Si48–H82"], "bonds_to_break": ["Cl81–H82", "Si49–Si48"]}, "outcome": "Two saddles were found on the path. On the way other bonds change, and later change back (in intermediate 1, Si45–Cl81 and Si49–H82 formed; in intermediate 2, Si48–Cl81 formed). At its highest saddle the H enters the bond while the Cl goes to a third atom. The acid then adds across the bond the other way round, and the H and the Cl change places. ", "values": [{"quantity": "barrier", "definition": "The energy of saddle 1 less that of the adsorbed complex. It's the path's largest rise from a minimum to a later saddle. The path itself starts 0.57 eV above the latter, and no barrier between those two was calculated.", "eV": {"r²SCAN+rVV10": 1.68, "HSE06-D3(BJ)": 1.77, "rev-vdW-DF2": 1.51, "RPBE": 2.23}, "agreement": "The slab's 3 methods with dispersion span 0.26 eV, or 15% of r²SCAN+rVV10's value.", "zero_point_term_to_add_eV": {"r²SCAN+rVV10": -0.03}}, {"quantity": "saddle's energy from the gas", "definition": "The energy of saddle 1 less that of the reactants apart. It's negative where the saddle lies below the gas's level.", "eV": {"r²SCAN+rVV10": 1.51, "HSE06-D3(BJ)": 1.61, "rev-vdW-DF2": 1.36, "RPBE": 2.29}, "agreement": "The slab's 3 methods with dispersion agree on the sign, and span 0.25 eV, or 17% of r²SCAN+rVV10's value. RPBE, without dispersion, has the same sign as r²SCAN+rVV10.", "zero_point_term_to_add_eV": {"r²SCAN+rVV10": -0.02}}, {"quantity": "reverse barrier", "definition": "The energy of saddle 1 less that of the path's end. It's the largest such rise on the way back from the path's end.", "eV": {"r²SCAN+rVV10": 1.23, "HSE06-D3(BJ)": 1.25, "rev-vdW-DF2": 1.1, "RPBE": 1.17}, "agreement": "The slab's 3 methods with dispersion span 0.15 eV, or 12% of r²SCAN+rVV10's value.", "zero_point_term_to_add_eV": {"r²SCAN+rVV10": -0.08}}, {"quantity": "largest rise", "definition": "Each method's own largest rise from one state to a later one, between the reactants and the products, among the states that it calculated. In r²SCAN+rVV10 it's from the adsorbed complex to saddle 1.", "eV": {"r²SCAN+rVV10": 1.68, "HSE06-D3(BJ)": 1.77, "rev-vdW-DF2": 1.51, "RPBE": 2.29}, "agreement": "The slab's 3 methods with dispersion span 0.26 eV, or 15% of r²SCAN+rVV10's value.", "zero_point_term_to_add_eV": {"r²SCAN+rVV10": -0.03}}, {"quantity": "adsorption energy", "definition": "The energy of the adsorbed complex less that of the reactants apart. It's negative where the gas binds, before it reacts. Only places near the reacting sites were searched.", "eV": {"r²SCAN+rVV10": -0.17, "HSE06-D3(BJ)": -0.16, "rev-vdW-DF2": -0.15, "RPBE": 0.06}, "agreement": "The slab's 3 methods with dispersion agree on the sign, and span 0.02 eV, or 12% of r²SCAN+rVV10's value. RPBE, without dispersion, has the opposite sign to r²SCAN+rVV10.", "zero_point_term_to_add_eV": {"r²SCAN+rVV10": 0.02}}, {"quantity": "reaction energy", "definition": "The energy of the path's end less that of the reactants apart. It's negative where the step releases energy. The product is the minimum in which this path ends, and may not be the lowest.", "eV": {"r²SCAN+rVV10": 0.27, "HSE06-D3(BJ)": 0.35, "rev-vdW-DF2": 0.27, "RPBE": 1.13}, "agreement": "The slab's 3 methods with dispersion agree on the sign, and span 0.08 eV, or 30% of r²SCAN+rVV10's value. RPBE, without dispersion, has the same sign as r²SCAN+rVV10.", "zero_point_term_to_add_eV": {"r²SCAN+rVV10": 0.06}}], "rate_constants": {"about": "log₁₀ of rates in s⁻¹ over one saddle at one site, by harmonic transition-state theory. Each takes its method's energies, and r²SCAN+rVV10's quantum vibrations of the atoms that the zero-point terms cover, with those under 50 cm⁻¹ raised to that. The spread is that of the methods with dispersion. It isn't the whole error, since tunnelling, other paths, anharmonic motion and the other atoms' entropy are left out. None is given where a barrier is too low for the theory, or from a molecule that the method binds by under 3kT. They haven't been checked against measurements, and aren't rates of growth or etching.", "tables": [{"of": "From the gas over saddle 1. It's for a free site and an ideal gas at 1 Torr, and holds while adsorbed molecules mostly desorb again. None is given where they would mostly fill the site.", "rates": [{"celsius": 25, "log10_per_second": {"r²SCAN+rVV10": -22.8, "HSE06-D3(BJ)": -24.5, "rev-vdW-DF2": -20.4, "RPBE": -36.1}, "spread_in_decades": 4.1}, {"celsius": 250, "log10_per_second": {"r²SCAN+rVV10": -12.0, "HSE06-D3(BJ)": -12.9, "rev-vdW-DF2": -10.6, "RPBE": -19.6}, "spread_in_decades": 2.3}, {"celsius": 600, "log10_per_second": {"r²SCAN+rVV10": -6.1, "HSE06-D3(BJ)": -6.7, "rev-vdW-DF2": -5.3, "RPBE": -10.6}, "spread_in_decades": 1.4}]}, {"of": "From the adsorbed complex over saddle 1. The molecule can desorb instead, so this doesn't rank gases by how readily they react.", "rates": [{"celsius": 25, "log10_per_second": {"r²SCAN+rVV10": -16.9, "HSE06-D3(BJ)": -18.5, "rev-vdW-DF2": -14.2, "RPBE": null}, "spread_in_decades": 4.3}, {"celsius": 250, "log10_per_second": {"r²SCAN+rVV10": -5.3, "HSE06-D3(BJ)": -6.1, "rev-vdW-DF2": null, "RPBE": null}}]}, {"of": "Backwards from the path's end over saddle 1.", "rates": [{"celsius": 25, "log10_per_second": {"r²SCAN+rVV10": -6.9, "HSE06-D3(BJ)": -7.3, "rev-vdW-DF2": -4.6, "RPBE": -5.8}, "spread_in_decades": 2.7}, {"celsius": 250, "log10_per_second": {"r²SCAN+rVV10": 1.7, "HSE06-D3(BJ)": 1.5, "rev-vdW-DF2": 3.0, "RPBE": 2.3}, "spread_in_decades": 1.5}, {"celsius": 600, "log10_per_second": {"r²SCAN+rVV10": 6.3, "HSE06-D3(BJ)": 6.2, "rev-vdW-DF2": 7.1, "RPBE": 6.7}, "spread_in_decades": 0.9}]}]}, "notes": ["Where two minima follow each other on the path, the saddle between them wasn't located. They can differ in conformation or in bonding.", "No saddle was located between intermediate 1 and intermediate 2. But a chain of 8 DFT points joins them, in steps of at most 0.45 Å for an atom and 0.15 Å for a bond, and in r²SCAN+rVV10 its top lies at +1.36 eV, against +1.51 eV for saddle 1.", "A separate search over sites and conformers found no product of this equation alone that lies more than 0.05 eV below this path's."], "states": {"about": "All of these are r²SCAN+rVV10's, unless a key names another method. An atom's number is its place in the cell, and a bonded neighbour is any atom within about 1.3 times the sum of the covalent radii, which at a saddle can be a mere contact. Energies count from the surface before the step, with any arriving gas far away. An imaginary wavenumber is from DFT's curvature along a direction that the optimiser's model gave, so its size is roughly a lower limit. Stiff vibrations are the harmonic ones above 1300 cm⁻¹, of the atoms around the reacting bonds alone. A slab's gap and edges are those of the whole thin slab at its k-points, surface states and underside included, so they aren't the material's own. Those points omit Γ, so they can overstate even the slab's gap, and serve only to compare states. Where a molecule has no bound empty level, its LUMO is a state of its box. The dipole is the whole cell's, and is positive where its positive end is on top. Bader's charges are left out where their basins were doubtful, and on a slab with covalent bonds between like atoms, where their signs can mislead. Hirshfeld's are on another scale, and are usually several times smaller. ", "in_order": [{"state": "the surface before the step", "is": "a minimum", "lengths_Å": {"Si49–Si48": 2.33}, "bonded_neighbours_Å": {"Si48": "Si49 2.33, Si56 2.33, Si36 2.34, Si33 2.34", "Si49": "Cl73 2.05, Si48 2.33, Si41 2.33, Si52 2.40"}, "hirshfeld_charges_e": {"Si48": -0.01, "Si49": 0.1}, "gap_eV": {"r²SCAN+rVV10": 1.44, "HSE06-D3(BJ)": 1.89}, "band_edges_from_the_vacuum_eV": {"r²SCAN+rVV10": {"highest_filled": -6.03, "lowest_empty": -4.59}, "HSE06-D3(BJ)": {"highest_filled": -6.31, "lowest_empty": -4.42}}, "dipole_e_Å": -0.63}, {"state": "the arriving gas", "is": "a molecule of HCl", "lengths_Å": {"Cl81–H82": 1.28}, "stiff_vibrations_per_cm": [2979], "bonded_neighbours_Å": {"Cl81": "H82 1.28", "H82": "Cl81 1.28"}, "hirshfeld_charges_e": {"Cl81": -0.11, "H82": 0.11}, "homo_lumo_gap_eV": {"r²SCAN+rVV10": 7.79, "HSE06-D3(BJ)": 8.3}}, {"state": "the adsorbed complex", "is": "a minimum off the path, the lowest that was found with the gas whole, which may lie at another site", "energy_eV": -0.17, "lengths_Å": {"Cl81–H82": 1.28, "H82–Cl74": 2.76, "H82–Cl73": 2.81}, "stiff_vibrations_per_cm": [2929], "bonded_neighbours_Å": {"Cl73": "Si49 2.06", "Cl74": "Si50 2.06", "Cl81": "H82 1.28", "H82": "Cl81 1.28"}, "hirshfeld_charges_e": {"Cl73": -0.07, "Cl74": -0.07, "Cl81": -0.12, "H82": 0.06}, "gap_eV": {"r²SCAN+rVV10": 1.44, "HSE06-D3(BJ)": 1.9}, "dipole_e_Å": -0.82}, {"state": "the path's start", "is": "a minimum", "energy_eV": 0.4, "lengths_Å": {"Si49–Cl81": 3.82, "Si48–H82": 3.35, "Cl81–H82": 1.3, "Si49–Si48": 2.34}}, {"state": "saddle 1", "is": "a saddle", "energy_eV": 1.51, "lengths_Å": {"Si49–Cl81": 3.45, "Si48–H82": 1.66, "Cl81–H82": 1.9, "Si49–Si48": 2.65}, "angles_deg": {"H82–Cl81–Si49": 17, "Si48–Si49–Cl81": 56, "Cl81–H82–Si48": 112, "Si49–Si48–H82": 39}, "imaginary_wavenumber_per_cm": 445, "stiff_vibrations_per_cm": [1506], "bonded_neighbours_Å": {"Si48": "H82 1.66, Si56 2.34, Si36 2.35, Si33 2.36, Si49 2.65", "Si49": "H82 1.73, Cl73 2.04, Si41 2.33, Si52 2.39, Si48 2.65", "Cl81": "Si45 2.62", "H82": "Si48 1.66, Si49 1.73"}, "hirshfeld_charges_e": {"Si48": 0.06, "Si49": 0.16, "Cl81": -0.15, "H82": -0.04}, "gap_eV": {"r²SCAN+rVV10": 1.4, "HSE06-D3(BJ)": 1.85}, "dipole_e_Å": -0.66, "other_bonds_since_the_reactants": "Si45–Cl81 formed"}, {"state": "intermediate 1", "is": "a minimum", "energy_eV": 1.34, "lengths_Å": {"Si49–Cl81": 3.65, "Si48–H82": 1.59, "Cl81–H82": 2.52, "Si49–Si48": 3.05}, "other_bonds_since_the_reactants": "Si45–Cl81 and Si49–H82 formed"}, {"state": "intermediate 2", "is": "a minimum", "energy_eV": 0.91, "lengths_Å": {"Si49–Cl81": 2.92, "Si48–H82": 2.02, "Cl81–H82": 2.5, "Si49–Si48": 3.12}, "other_bonds_since_the_reactants": "Si48–Cl81 and Si49–H82 formed"}, {"state": "saddle 2", "is": "a saddle", "energy_eV": 1.14, "lengths_Å": {"Si49–Cl81": 2.43, "Si48–H82": 1.63, "Cl81–H82": 2.5, "Si49–Si48": 2.92}, "angles_deg": {"H82–Cl81–Si49": 38, "Si48–Si49–Cl81": 54, "Cl81–H82–Si48": 69, "Si49–Si48–H82": 25}, "stiff_vibrations_per_cm": [1741], "bonded_neighbours_Å": {"Si48": "H82 1.63, Si56 2.33, Si33 2.34, Si36 2.38, Cl81 2.45", "Si49": "H82 1.60, Cl73 2.05, Cl81 2.43, Si41 2.36, Si52 2.41", "Cl81": "Si49 2.43, Si48 2.45", "H82": "Si49 1.60, Si48 1.63"}, "hirshfeld_charges_e": {"Si48": 0.08, "Si49": 0.18, "Cl81": -0.07, "H82": -0.09}, "gap_eV": {"r²SCAN+rVV10": 1.37, "HSE06-D3(BJ)": 1.82}, "dipole_e_Å": -0.63}, {"state": "the path's end", "is": "a minimum", "energy_eV": 0.27, "lengths_Å": {"Si49–Cl81": 2.06, "Si48–H82": 1.49, "Cl81–H82": 2.64, "Si49–Si48": 3.46}, "stiff_vibrations_per_cm": [2108], "bonded_neighbours_Å": {"Si48": "H82 1.49, Si33 2.31, Si36 2.32, Si56 2.34", "Si49": "Cl81 2.06, Cl73 2.07, Si52 2.40, Si41 2.41", "Cl81": "Si49 2.06", "H82": "Si48 1.49"}, "hirshfeld_charges_e": {"Si48": 0.04, "Si49": 0.19, "Cl81": -0.07, "H82": -0.09}, "gap_eV": {"r²SCAN+rVV10": 1.46, "HSE06-D3(BJ)": 1.92}, "dipole_e_Å": -0.63}]}, "structures": {"about": "Positions in Å of the reacting groups and the atoms that hold them, with the vacuum along +z. The minima and saddles are r²SCAN+rVV10's. The slab is periodic in its plane, so two bonded atoms may be printed a cell apart.", "the path's start": "Si33 0.00 5.33 12.61; Si36 2.63 2.69 12.34; Si41 4.04 6.60 13.76; Si45 -1.39 6.72 13.94; Si48 1.38 3.93 13.93; Si49 3.26 4.80 15.02; Si52 4.90 3.08 14.98; Si56 0.52 2.07 15.08; Cl73 3.13 5.31 17.05; Cl81 -0.16 5.30 16.67; H82 1.11 5.44 16.91", "saddle 1": "Si33 -0.04 5.34 12.54; Si36 2.71 2.68 12.32; Si41 4.04 6.61 13.76; Si45 -1.32 6.65 14.04; Si48 1.29 3.84 13.79; Si49 3.34 4.85 15.12; Si52 4.90 3.04 15.00; Si56 0.48 2.06 15.09; Cl73 3.18 5.29 17.11; Cl81 0.04 5.45 15.93; H82 1.62 4.89 15.03", "saddle 2": "Si33 -0.04 5.36 12.47; Si36 2.63 2.70 12.33; Si41 4.07 6.55 13.86; Si45 -1.37 6.77 13.80; Si48 1.24 3.94 13.82; Si49 3.47 4.90 15.44; Si52 5.05 3.10 15.10; Si56 0.44 2.13 15.05; Cl73 3.68 5.20 17.46; Cl81 1.17 5.65 15.57; H82 2.59 3.78 14.72", "the path's end": "Si33 -0.06 5.34 12.43; Si36 2.64 2.63 12.25; Si41 4.13 6.61 13.99; Si45 -1.38 6.74 13.76; Si48 1.31 3.92 13.64; Si49 3.77 5.04 15.80; Si52 4.92 3.05 15.10; Si56 0.50 2.22 15.03; Cl73 5.02 5.41 17.40; Cl81 1.95 5.12 16.75; H82 2.36 4.85 14.15"}, "notes_on_the_results": {"doubts": ["The path's start lies 0.57 eV above the adsorbed complex. No path up to it was converged, so a higher saddle may lie there."]}, "run_times": ["r²SCAN+rVV10 relaxation in VASP, with the learned potential PET-MAD choosing the steps (80 atoms): 599 s on 16 vCPUs (AMD EPYC).", "r²SCAN+rVV10 single point in VASP, after a rough start in RPBE, 14 runs (80 to 82 atoms): 252 to 544 s each on 32 vCPUs (AMD EPYC, Intel Xeon).", "search for the step's paths with the learned potential PET-MAD and D3(BJ) (82 atoms): 2,645 s on 16 vCPUs (AMD EPYC).", "starts for a second search with the learned potential PET-MAD and D3(BJ) (82 atoms): 217 s on 8 vCPUs (AMD EPYC).", "searches for saddles and their ends with a learned potential, and not DFT (82 atoms): 186 s on one shared H100.", "single points on a second search's paths with the learned potential PET-MAD and D3(BJ) (82 atoms): 33 s on 4 vCPUs (AMD EPYC).", "r²SCAN+rVV10 relaxation in VASP, with the learned potential PET-MAD choosing the steps, 6 runs (80 to 82 atoms): 118 to 692 s each on 32 vCPUs (AMD EPYC, Intel Xeon).", "r²SCAN+rVV10 relaxation of a molecule in VASP, with the learned potential PET-MAD choosing the steps (2 atoms): 57 s on 8 vCPUs (AMD EPYC).", "r²SCAN+rVV10 single point of a molecule in VASP, after a rough start in RPBE (2 atoms): 91 s on 8 vCPUs (AMD EPYC).", "r²SCAN+rVV10 search for saddles and their ends in VASP, with the learned potential PET-MAD choosing the steps (82 atoms): 14,492 s on 32 vCPUs (Intel Xeon).", "search for the lowest product with the learned potential PET-MAD and D3(BJ) (82 atoms): 151 s on 16 vCPUs (AMD EPYC).", "first guesses at the step's saddles with the learned potential PET-MAD and D3(BJ) (82 atoms): 352 s on 16 vCPUs (AMD EPYC).", "relaxations with a learned potential, and not DFT (82 atoms): 28 s on one shared H100.", "checks of the proposed structures with the learned potential PET-MAD and D3(BJ) (82 atoms): 15 s on 8 vCPUs (AMD EPYC).", "rev-vdW-DF2 single point of a molecule in VASP, after a rough start in RPBE (2 atoms): 48 s on 8 vCPUs (AMD EPYC).", "RPBE single point of a molecule in VASP, after a rough start in RPBE (2 atoms): 26 s on 8 vCPUs (AMD EPYC).", "HSE06-D3(BJ) single point of a molecule in VASP, after a rough start in RPBE (2 atoms): 37 s on 8 vCPUs (AMD EPYC).", "rev-vdW-DF2 single point in VASP, after a rough start in RPBE, 6 runs (80 to 82 atoms): 203 to 454 s each on 16 vCPUs (AMD EPYC, Intel Xeon).", "RPBE single point in VASP, after a rough start in RPBE, 6 runs (80 to 82 atoms): 111 to 165 s each on 16 vCPUs (AMD EPYC, Intel Xeon).", "HSE06-D3(BJ) single point in VASP, after a rough start in RPBE, 6 runs (80 to 82 atoms): 586 to 2,340 s each on 32 vCPUs (AMD EPYC).", "r²SCAN+rVV10 force constants by finite differences in VASP, 6 runs (80 to 82 atoms): 3,074 to 6,338 s each on 32 vCPUs (AMD EPYC, Intel Xeon).", "r²SCAN+rVV10 force constants by finite differences in VASP (2 atoms): 359 s on 8 vCPUs (AMD EPYC).", "r²SCAN+rVV10 search for a saddle and its ends in VASP, with the learned potential PET-MAD choosing the steps, 3 runs (82 atoms): 331 to 1,278 s each on 32 vCPUs (AMD EPYC).", "r²SCAN+rVV10 chain of points between two minima in VASP, with the learned potential PET-MAD choosing the steps (82 atoms): 446 s on 32 vCPUs (AMD EPYC)."]}